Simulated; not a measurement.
{"formula": "SiC", "space_group": "R3m", "property": "point defect", "of": {"defect": "Ti on Si's site", "site": ["Si", "3a", 0, 0, 0.2917]}, "method": {"name": "r²SCAN supercell at one k-point, searched from several starting structures in PBEsol, corrected for its size, and set against HSE06's band edges", "program": "VASP 6.6.1, with our DFT code for the band edges and the permittivity, and pydefect 0.10.1 for the correction"}, "notes": ["Where Ti has a partly filled d or f shell, its levels are less sure, since r²SCAN misplaces such a shell.", "An electron that might trap itself beside it wasn't sought. Only the nearest neighbours are listed, so longer bonds may be left out. HSE06 often makes so wide a gap too narrow, by a few tenths of an eV or, in the widest, by over 2 eV, so levels may lie further from one edge or both than is given, and one just inside the true gap may be missed. The edges' error also passes into the formation energies of charged states, and of those with a shallow or localised carrier.", "The remaining notes are on the crystal's structure and ground state.", "The gap in r²SCAN is typically 20 to 30% too narrow, by our tests."], "caution": "Some of these results are doubtful; see the notes after them.", "values": {"host_band_gap_eV": 2.61, "stable_charges": [0], "transition_levels": [], "formation_energy_with_fermi_level_at_valence_band_top_eV": {"0": 2.43}, "formation_energy_with_fermi_level_in_mid_gap_eV": 2.43, "growth_for_these_energies": {"favours_the_defect": "most", "chemical_potentials_from_elements_at_0_K_eV": {"Ti": -1.5, "Si": -0.14}, "in_equilibrium_with": ["solid TiC from the Materials Project"]}}, "structure": {"cell": {"a": 3.079, "c": 60.41}, "sites": [["Si", "3a", 0, 0, 0], ["Si", "3a", 0, 0, 0.0834], ["Si", "3a", 0, 0, 0.2083], ["Si", "3a", 0, 0, 0.2917], ["Si", "3a", 0, 0, 0.4584], ["Si", "3a", 0, 0, 0.5833], ["Si", "3a", 0, 0, 0.7084], ["Si", "3a", 0, 0, 0.8333], ["C", "3a", 0, 0, 0.0312], ["C", "3a", 0, 0, 0.1146], ["C", "3a", 0, 0, 0.2395], ["C", "3a", 0, 0, 0.3229], ["C", "3a", 0, 0, 0.4896], ["C", "3a", 0, 0, 0.6147], ["C", "3a", 0, 0, 0.7397], ["C", "3a", 0, 0, 0.8646]], "relaxed_in": "r²SCAN", "starting_structure": "a measured one from the Crystallography Open Database"}, "ground_state": {"method": "r²SCAN", "program": "our DFT code", "energy_above_hull_meV_per_atom": 0, "magnetic_order": "none"}, "notes_on_the_results": {"notes": ["Charges from +2 to −2 were calculated, in a supercell of 144 atoms whose images lie 9.2 Å apart. There, at one mean-value k-point, away from Γ, VASP relaxed 17 defect structures with PBEsol, and then, with r²SCAN, the best at each charge that the defect held. A relaxation stops, often at its first step in the second functional, once it is predicted to gain under 4 meV more in the first or 8 meV in the second, and that gain is counted. One that runs out of steps may have up to 50 meV left. The size correction (after Kumagai and Oba) uses a static permittivity of 9.8 to 10.1 by axis. Of three sites it is on the one that is lowest at a charge of 0, by 0.05 and 0.07 eV in PBEsol. Its other charges were started only there, and on another site its levels may differ. Of the eight sites that Si has, only three were calculated.", "Aligned by the mean electrostatic potential, HSE06's valence-band top lies 0.49 eV below r²SCAN's, and its conduction-band bottom 0.02 eV above r²SCAN's, whose gap is 2.10 eV with the supercell's settings. Unless it is said below, a deep level stays put while those edges move, so its depth changes by that edge's shift.", "The defect is neutral at every Fermi level, with no level in the gap.", "At a charge of 0, it has 4 C at 1.98 to 2.01 Å, where Si had 4 C at 1.89 Å."], "on_the_method": {"known_error": "This sort of defect wasn't checked systematically, but donors' levels deeper than 0.1 eV were 0.4 eV from measured ones on average, and anion vacancies' 0.6 eV; formation energies were 0.5 eV off for Schottky and Frenkel pairs, nearly all in halides, and a like calculation of neutral oxygen vacancies was 0.8 eV off."}}, "run_times": {"this_property": ["Our DFT code, r²SCAN single point (16 atoms, 64 k-points): 6 s on 4 vCPUs (Intel Xeon 6975P-C).", "Our DFT code, HSE06 single point with band energies (16 atoms, 64 k-points, bands at 1 k-point): 32 s on 16 vCPUs (Intel Xeon).", "Our DFT code, r²SCAN single point with band energies (16 atoms, 121 k-points, bands at 4 k-points): 5 s on 4 vCPUs (AMD EPYC 9R45).", "Our DFT code, r²SCAN DFPT Γ-point phonons, permittivity and Born charges with their ground state (16 atoms, 64 k-points, further k-points of its own for the field's response): 25 s on 16 vCPUs (AMD EPYC).", "pydefect, finite-size charge corrections, 15 runs: 2 to 9 s each on 4 vCPUs (AMD EPYC), summing to 50 s.", "Its runs, timed or not, include those on the perfect crystal, and any on an element, but not those behind its hull of competing phases."]}}